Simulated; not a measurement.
{"formula": "HfTiIr2Sb2", "space_group": "Pm", "property": "refractive index and optical absorption", "method": {"name": "r²SCAN by independent particles, moved to HSE06's gap, without excitons, local fields, phonons or spin–orbit coupling", "program": "dft", "known_error": "In our tests on 54 crystals with direct gaps over 1.2 eV, it missed the refractive index measured below the gap by 3% on average, while Abbe numbers were about a quarter too high, and absorption near the edge was often only half the measured."}, "notes": ["If p, d or f levels of Ir and Sb form a band edge, spin–orbit coupling mixes them, which can brighten a weak or forbidden transition, though not one that parity forbids.", "The onsets share the error of HSE06's gap. In our tests on nine compounds of Pd, Pt or Ir without moments, none an oxide, fluoride or chloride, HSE06 missed the measured gap by 0.3 eV on average, either way.", "The remaining notes are on the crystal's structure and ground state.", "With spin–orbit coupling a gap in r²SCAN is usually too narrow, so it needn't be nearer the real one than the gap without."], "caution": "Some of these results are doubtful; see the notes after them.", "values": {"refractive_index_at_long_wavelengths": 3.7, "electronic_permittivity": 13.7, "refractive_index_at_589_nm": 4.34, "refractive_index_at_589_nm_by_polarisation": {"perpendicular to the ab plane": 4.32, "along b": 4.35, "along a": 4.35}, "birefringence_at_long_wavelengths": 0.009, "birefringence_at_589_nm": 0.03, "abbe_number": null, "onset_of_direct_absorption_at_1_per_μm_eV": 2.38, "onset_above_band_gap_eV": 0.62, "onset_of_direct_absorption_at_10_per_μm_eV": 2.63, "direct_absorption_at_589_nm_per_μm": 0.034, "efficiency_of_an_ideal_solar_cell_0.5_μm_thick_by_direct_absorption_percent": 11.7}, "structure": {"cell": {"a": 8.796, "b": 4.401, "c": 13.192, "beta": 109.47}, "sites": [["Hf", "1a", 0, 0, 0], ["Hf", "1a", 0.2501, 0, 0.4972], ["Hf", "1a", 0.5019, 0, 0], ["Hf", "1b", 0.1236, 0.5, 0.7471], ["Ti", "1a", 0.7497, 0, 0.4988], ["Ti", "1b", 0.3764, 0.5, 0.25], ["Ti", "1b", 0.6264, 0.5, 0.7487], ["Ti", "1b", 0.8756, 0.5, 0.25], ["Ir", "1a", 0.0564, 0, 0.6201], ["Ir", "1a", 0.3158, 0, 0.1277], ["Ir", "1a", 0.5664, 0, 0.6239], ["Ir", "1a", 0.8145, 0, 0.129], ["Ir", "1b", 0.1873, 0.5, 0.3703], ["Ir", "1b", 0.4412, 0.5, 0.8718], ["Ir", "1b", 0.6867, 0.5, 0.3743], ["Ir", "1b", 0.933, 0.5, 0.8727], ["Sb", "1a", 0.126, 0, 0.249], ["Sb", "1a", 0.3771, 0, 0.7466], ["Sb", "1a", 0.6268, 0, 0.2528], ["Sb", "1a", 0.8721, 0, 0.7476], ["Sb", "1b", 0.2516, 0.5, 0.0005], ["Sb", "1b", 0.5031, 0.5, 0.4989], ["Sb", "1b", 0.7514, 0.5, 0.0018], ["Sb", "1b", 0.9957, 0.5, 0.4948]], "relaxed_in": "r²SCAN", "starting_structure": "a calculated one from the Open Quantum Materials Database"}, "ground_state": {"method": "r²SCAN", "program": "dft", "energy_above_hull_meV_per_atom": 8, "magnetic_order": "none"}, "notes_on_the_results": {"notes": ["Every transition is moved up by 0.56 eV, which makes the least direct gap 1.86 eV, as in HSE06. The band gap in HSE06 is 1.76 eV, and without phonons nothing is absorbed between the two.", "The transition across r²SCAN's least direct gap, at Γ, is weak: its Kane energy 2|p|²/m is 0.01 eV, as a mean over polarisations. That is summed over the 3 transitions within about 0.03 eV of the lowest. The first transition at that point whose mean Kane energy is 1 eV or more lies 0.56 eV higher.", "Direct absorption that is under 1 per μm, but can still matter in a thick piece, begins at the least direct gap of 1.86 eV.", "The polarisations' onsets lie close together: their spread, from where one reaches 1 per μm to where all do, is 0.06 eV.", "Up to 9 eV, the mean ε₂, smoothed by 0.1 eV, has peaks of 25 at 3.4 eV and 17 at 5.1 eV.", "Light of 589 nm lies above the direct gap, so the index there is the real part of a complex one, which we haven't tested and which can change fast with the wavelength. The mean index rises by 0.9224 from 656 to 486 nm, for an Abbe number of 3.6, which doesn't count, since the crystal absorbs at or near those wavelengths.", "Sunlight (AM1.5G) offers 20.8 mA/cm² above the band gap of 1.76 eV, of which a film 500 nm thick on a mirror, with no reflection at its front, absorbs 8.8 by direct transitions. With only the radiative loss of a perfect absorber with that gap, a film's efficiency would be 11.7%.", "Spin–orbit coupling, which is left out, narrows the least direct gap by 0.12 eV, and may move the onsets by as much.", "The remaining notes are on the crystal's structure and ground state.", "The ground state's band edges weren't searched for again with spin–orbit coupling, so its gap with that may be too wide.", "Without spin–orbit coupling, a narrow gap in r²SCAN of a compound of Sb, Te, Hg or Tl can be too wide as well as too narrow."]}, "run_times": {"this_property": ["HSE06 single point with band energies (24 atoms, 36 k-points, bands at 8 k-points): 91 s on 32 vCPUs (AMD EPYC).", "r²SCAN single point with independent-particle optics (24 atoms, 48 k-points, 24-point k-mesh for the optics, 377 bands, k·p interpolation between the k-points): 2.1 min on 16 vCPUs (AMD EPYC).", "r²SCAN single point with independent-particle optics (24 atoms, 48 k-points, 1 k-point for the optics, 114 empty bands): 81 s on 16 vCPUs (AMD EPYC).", "Together these used 1.7 vCPU-hours."]}}